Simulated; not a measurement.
{"series": "Guests making the same hops into vacancies of amorphous Ta₃₉Al₁₄N₄₇, in which only the guest changes", "guest": "Zn", "host": "amorphous Ta₃₉Al₁₄N₄₇", "what": "One Zn atom on a site of Ta, hopping into a vacancy of that site's element beside it. A real glass needn't diffuse by vacancies, which can close up, above all when it's warm.", "method": "Plane-wave PAW DFT in our DFT code, in neutral cells at the host's own lattice, with a Gaussian smearing of 0.1 eV and no vibrational terms. r²SCAN relaxed the atoms to about 0.025 eV/Å, and ran climbing-image elastic bands to 0.06, at the one k-point (¼, ¼, ¼) and without the program's default test that a top has only one unstable direction. Its energies are single points with a search for lower electronic states, on a shifted 2×2×2 mesh, with a smooth cutoff centred on 510 eV, and are extrapolated to no smearing. PBEsol and RPBE have the same structures, scaled to the host's volume in that functional, with no relaxation or search of their own, so a very low barrier can come out negative. They start from r²SCAN's state, or for a foreign guest from V to Ni afresh, with a moment on it.", "search": "The learned potential PET-MAD-S 1.6 tried 24 random vacancies, each with up to three of its nearest like atoms. 22 stayed open at both ends of a hop with a barrier, and each took its easiest such hop. r²SCAN ran 12 of them for the host's own atom, and these are among those that it confirmed. So they aren't a fair sample of all its sites, and probably favour that atom over a guest. A guest starts from that atom's band. The potential also relaxed three bowed paths for it, and r²SCAN ran the lowest that went another way, if that was about as low. Other neighbours' hops, and the vacancy's way back round the guest, weren't tried.", "definitions": "The substitution energy is that of exchanging a host atom for the guest, with both elements as reservoirs. It and the binding count from any lower state to which the host relaxed once its atom was put back (host_settled_by_eV). A vacancy's formation energy is against its own element too. The binding is positive where the guest makes the vacancy cheaper to form. The barrier is the path's top over its start. The activation over the host's own atom is the guest's barrier, less that atom's on the same hop and less the binding. An element's reference is its crystal, relaxed in each functional: hexagonal close-packed Zn; body-centred cubic Ta. A rate is (kT/h) exp(−barrier/kT), with that prefactor assumed, for a guest that is already at the start. It ignores the hop back, and so is no rate of diffusion. Neighbours lie within 0.45 Å of the sum of the two covalent radii. Charges and volumes are Bader's, and are null where the program warned of unstable basins at or beside the guest, and for Be, whose charges proved erratic. Moments are Hirshfeld's, and in a host that is otherwise no magnet a small one on the cell alone may be an artefact. atoms_near lists those within 3.6 Å of the guest, by their x, y and z from it in Å. band is at the one k-point, and gives each image's distance of the guest from its start in Å, and its energy in eV. Of the other bands, an unfinished one was usually stopped as too high, so its top is no saddle, and one to no well ends under 0.05 eV below its top. band's_warnings are the program's own codes. estimated_change_at_a_relaxed_volume_eV comes from the pressures and the bulk modulus, and isn't included in any value.", "lab_check": "This sort of host hasn't been checked. In metallic glasses, changes between guests in the main method's mean activation over the host's own atom missed those in measured activation energies of diffusion by 105% of their size.", "known_errors": "Sites differ, and one guest's barriers in one host scatter by a median 60% of their mean. A missed path leaves a barrier too high. Twice as many bowed paths from another seed moved 48 barriers by a mean of 0.000 eV (0.0% of their mean size). Going from the one k-point to the mesh moved 1309 barriers of voids and vacancies by a mean of 0.05 eV (5% of their mean size), and a 3×3×3 mesh then moved 16 voids' barriers by a mean of 0.02 eV (1% of their mean size). VASP's r²SCAN, on the same structures, differed from 23 barriers by a mean of 0.005 eV (0.5% of their mean size). The test of a top's order left 13 voids' barriers unchanged, 12 of them in metallic glasses. Three more, in trial cells of nitrides, gave no comparison, as the repeat found a lower start. No larger cell was tried.", "the_host": {"cells": "3 periodic cells with no surface, chosen from four or five for a low energy and no strong Bragg peak, though so small a cell can be partly ordered or demixed. Learned potentials quenched them from the melt (NEP89, under 1 GPa, at about 500 and 600 K/ps; PET-MAD-S 1.6 at about 200 K/ps), with springs to keep hot anions from pairing. The learned PET-MAD-S 1.6 annealed each briefly and kept whichever of 430 or more local disturbances, swaps of unlike atoms among them, lowered it, and r²SCAN relaxed it to about zero stress. Such a glass can still settle further, and a deposited film can be more porous, less pure or crystalline.", "atoms_in_a_cell": {"Al": 16, "N": 52, "Ta": 44}, "in_r²SCAN_without_spin": {"density_g_cm3": 11.05, "one_cell's_rough_bulk_modulus_GPa": 220, "states_at_the_Fermi_level_per_eV_and_atom": 0.23}}, "over_the_hops": {"on_Ta_sites": {"substitution_energy_eV": {"count": 4, "mean": {"r²SCAN": 1.88, "PBEsol": 2.16, "RPBE": 1.77}, "r²SCAN's_range": [2.37], "r²SCAN's_standard_error": 0.17, "methods'_agreement_beyond_0.05_eV": {"on_each_member's_sign": {"agree": 4, "disagree": 0}, "on_each_pair's_order": {"agree": 5, "disagree": 0, "too_close_to_tell": 1}}}, "binding_to_the_vacancy_eV": {"count": 2, "mean": {"r²SCAN": -0.06, "PBEsol": 0.05, "RPBE": -0.03}, "r²SCAN's_range": [-0.09, -0.03], "r²SCAN's_standard_error": 0.03, "methods'_agreement_beyond_0.05_eV": {"on_each_member's_sign": {"agree": 1, "disagree": 0, "too_close_to_tell": 1}, "on_each_pair's_order": {"agree": 1, "disagree": 0}}}, "barrier_eV": {"count": 2, "mean": {"r²SCAN": 0.24, "PBEsol": 0.31, "RPBE": 0.26}, "r²SCAN's_range": [0.15, 0.32], "r²SCAN's_standard_error": 0.08, "methods'_agreement_beyond_0.05_eV": {"on_each_member's_sign": {"agree": 1, "disagree": 0, "too_close_to_tell": 1}, "on_each_pair's_order": {"agree": 1, "disagree": 0}}}, "activation_over_the_host's_own_atom_eV": {"count": 2, "mean": {"r²SCAN": -1.72, "PBEsol": -1.73, "RPBE": -1.67}, "r²SCAN's_range": [-1.9, -1.54], "r²SCAN's_standard_error": 0.18, "methods'_agreement_beyond_0.05_eV": {"on_each_member's_sign": {"agree": 2, "disagree": 0}, "on_each_pair's_order": {"agree": 1, "disagree": 0}}}}}, "hops": [{"hop": 1, "cell": 1, "between_sites_of": "Ta", "barrier_eV": {"r²SCAN": 0.32, "PBEsol": 0.58, "RPBE": 0.39}, "end_over_start_eV": {"r²SCAN": -0.45, "PBEsol": -0.32, "RPBE": -0.36}, "substitution_energy_eV": {"r²SCAN": 1.86, "PBEsol": 2.08, "RPBE": 1.74}, "binding_to_the_vacancy_eV": {"r²SCAN": -0.09, "PBEsol": -0.07, "RPBE": -0.05}, "activation_over_the_host's_own_atom_eV": {"r²SCAN": -1.54, "PBEsol": -1.31, "RPBE": -1.5}, "barrier_of_the_host's_own_atom_eV": {"r²SCAN": 1.95, "PBEsol": 1.96, "RPBE": 1.94}, "vacancy's_formation_energy_with_no_guest_eV": {"r²SCAN": 3.14, "PBEsol": 3.39, "RPBE": 2.72}, "log10_of_the_hop's_rate_per_s": {"100 °C": {"r²SCAN": 8.5, "PBEsol": 5.0, "RPBE": 7.6, "spread": 3.5}, "400 °C": {"r²SCAN": 10.7, "PBEsol": 8.8, "RPBE": 10.2, "spread": 1.9}}, "in_r²SCAN": {"with_no_vacancy": {"distance_from_the_site_Å": 0.4, "neighbours": {"N": {"count": 3, "shortest_Å": 2.24, "mean_Å": 2.28}, "Ta": {"count": 10, "shortest_Å": 2.9, "mean_Å": 3.06}}, "charge_e": 0.35, "volume_Å³": 13.2, "moment_μB": 0.0}, "at_the_start": {"neighbours": {"N": {"count": 2, "shortest_Å": 2.15, "mean_Å": 2.18}, "Ta": {"count": 7, "shortest_Å": 2.76, "mean_Å": 3.01}}, "charge_e": 0.46, "volume_Å³": 13.8, "moment_μB": 0.0, "atoms_near": "N 0.64 -0.63 -1.95; N -2.10 -0.04 0.72; N 1.61 -1.67 0.65; Ta -1.74 1.88 1.03; Ta 2.82 0.10 0.85; Ta 0.53 2.91 -0.18; Ta 0.72 1.69 2.36; Al 0.64 0.96 -2.83; Ta -1.43 -0.51 2.66; Ta 2.32 -1.69 -1.29; Ta -2.65 -1.77 -0.07; N -2.13 -1.46 -1.93; N 2.37 2.15 0.81; Ta -0.51 -2.97 1.53; Ta -0.44 -2.16 -2.61; Ta 1.51 -1.32 2.85; N 3.35 0.03 -1.23"}, "at_the_top": {"neighbours": {"Al": {"count": 1, "shortest_Å": 2.64, "mean_Å": 2.64}, "N": {"count": 3, "shortest_Å": 2.13, "mean_Å": 2.21}, "Ta": {"count": 4, "shortest_Å": 2.69, "mean_Å": 2.91}}, "charge_e": 0.56, "volume_Å³": 14.4, "moment_μB": 0.0, "atoms_near": "N -1.06 -1.66 -0.81; N -1.21 -0.47 1.80; N 1.69 -1.05 -1.15; N -0.04 1.15 -2.36; Al 1.63 0.54 -2.01; Ta -0.86 1.48 2.07; Ta 1.39 2.38 0.66; Ta -1.71 -2.23 1.03; Ta 0.53 -2.60 -1.63; Al -2.29 -1.28 -2.15; N 2.78 1.81 -1.26"}, "moving_most_across_the_top": "the guest", "at_the_end": {"neighbours": {"Al": {"count": 1, "shortest_Å": 2.75, "mean_Å": 2.75}, "N": {"count": 2, "shortest_Å": 2.05, "mean_Å": 2.16}, "Ta": {"count": 6, "shortest_Å": 2.75, "mean_Å": 2.86}}, "charge_e": 0.3, "volume_Å³": 13.6, "moment_μB": 0.0}, "jump_Å": 3.51, "neighbours_left_behind": 8, "other_atoms_that_moved_over_1_Å": [], "band": [[0.0, 0.0], [0.1, 0.03], [0.7, 0.22], [1.4, 0.29], [2.1, 0.17], [2.7, -0.06], [3.5, -0.53], [3.5, -0.51]], "moved_with_spin": false, "rise_in_the_cell's_pressure_from_start_to_top_GPa": 0.79, "estimated_change_at_a_relaxed_volume_eV": {"barrier": -0.01}}}, {"hop": 2, "cell": 1, "between_sites_of": "Ta", "no_barrier": "From both sites the guest relaxed to within 1 Å of one place, so it makes no hop between them.", "left_the_site": "With no vacancy beside it, the guest slid 1.3 Å off the site.", "no_binding": "The guest's places with and without the vacancy are 3.8 Å apart, so the difference between two sites would count as binding.", "doubts": ["At the start, the guest lies over 1 Å from its place in the hop of the host's own atom."], "substitution_energy_eV": {"r²SCAN": 1.69, "PBEsol": 2.03, "RPBE": 1.57}, "barrier_of_the_host's_own_atom_eV": {"r²SCAN": 0.77, "PBEsol": 0.67, "RPBE": 0.74}, "vacancy's_formation_energy_with_no_guest_eV": {"r²SCAN": 3.38, "PBEsol": 4.07, "RPBE": 2.87}, "in_r²SCAN": {"with_no_vacancy": {"distance_from_the_site_Å": 1.3, "neighbours": {"Al": {"count": 1, "shortest_Å": 2.48, "mean_Å": 2.48}, "N": {"count": 2, "shortest_Å": 2.03, "mean_Å": 2.03}, "Ta": {"count": 4, "shortest_Å": 2.58, "mean_Å": 2.72}}, "charge_e": 0.01, "volume_Å³": 14.7, "moment_μB": 0.0}, "at_the_start": {"neighbours": {"Al": {"count": 1, "shortest_Å": 2.73, "mean_Å": 2.73}, "N": {"count": 4, "shortest_Å": 2.0, "mean_Å": 2.11}, "Ta": {"count": 4, "shortest_Å": 2.97, "mean_Å": 3.12}}, "charge_e": 1.2, "volume_Å³": 9.9, "moment_μB": 0.0, "atoms_near": "N 0.50 -0.40 -1.89; N -1.82 1.00 -0.31; N 1.02 1.77 0.48; N 1.82 -0.99 0.83; N -1.62 -1.72 -0.46; Al -0.38 -2.01 -1.80; N -1.22 0.22 2.45; Ta 2.75 0.87 0.70; Ta 0.23 1.73 2.43; Al -0.57 0.56 -3.05; Ta -2.94 -0.45 -1.13; Al 2.27 -0.78 -2.10; Ta -2.65 1.36 1.54; Al -1.86 2.65 -1.14; Ta 1.79 -1.07 2.91"}}}, {"hop": 3, "cell": 2, "between_sites_of": "Ta", "no_barrier": "From both sites the guest relaxed to within 1 Å of one place, so it makes no hop between them.", "no_binding": "The guest's places with and without the vacancy are 2.6 Å apart, so the difference between two sites would count as binding.", "doubts": ["At the start, the guest lies over 1 Å from its place in the hop of the host's own atom."], "substitution_energy_eV": {"PBEsol": 1.98, "RPBE": 1.51}, "barrier_of_the_host's_own_atom_eV": {"r²SCAN": 1.05, "PBEsol": 1.41, "RPBE": 1.13}, "vacancy's_formation_energy_with_no_guest_eV": {"r²SCAN": 2.57, "PBEsol": 2.83, "RPBE": 1.99}, "in_r²SCAN": {"with_no_vacancy": {"distance_from_the_site_Å": 0.6, "neighbours": {"N": {"count": 4, "shortest_Å": 2.02, "mean_Å": 2.14}, "Ta": {"count": 4, "shortest_Å": 2.85, "mean_Å": 3.06}}, "charge_e": 1.11, "volume_Å³": 12.1, "moment_μB": 0.0}, "at_the_start": {"neighbours": {"N": {"count": 4, "shortest_Å": 1.9, "mean_Å": 2.06}, "Ta": {"count": 5, "shortest_Å": 2.93, "mean_Å": 3.13}}, "charge_e": 1.2, "volume_Å³": 10.4, "moment_μB": 0.0, "atoms_near": "N 0.12 -1.56 -1.08; N -1.80 0.89 -0.45; N 0.78 1.92 -0.04; N -0.97 -0.55 1.91; N 1.93 -0.44 1.86; N 2.81 -0.32 -0.74; Ta -2.76 0.19 0.97; Ta -0.91 2.57 -1.06; Ta 2.77 1.34 0.75; Ta 1.85 -2.11 -1.72; Ta 0.47 -0.40 3.25; Al -0.71 -3.20 -0.86; Al 3.02 -1.45 0.74"}}}, {"hop": 4, "cell": 3, "between_sites_of": "Ta", "barrier_eV": {"r²SCAN": 0.15, "PBEsol": 0.04, "RPBE": 0.12}, "end_over_start_eV": {"r²SCAN": -0.26, "PBEsol": -0.12, "RPBE": -0.23}, "substitution_energy_eV": {"r²SCAN": 2.37, "PBEsol": 2.56, "RPBE": 2.28}, "binding_to_the_vacancy_eV": {"r²SCAN": -0.03, "PBEsol": 0.17, "RPBE": 0.0}, "activation_over_the_host's_own_atom_eV": {"r²SCAN": -1.9, "PBEsol": -2.14, "RPBE": -1.84}, "barrier_of_the_host's_own_atom_eV": {"r²SCAN": 2.09, "PBEsol": 2.01, "RPBE": 1.96}, "vacancy's_formation_energy_with_no_guest_eV": {"r²SCAN": 1.34, "PBEsol": 1.52, "RPBE": 1.1}, "log10_of_the_hop's_rate_per_s": {"100 °C": {"r²SCAN": 10.8, "PBEsol": 12.4, "RPBE": 11.2, "spread": 1.6}, "400 °C": {"r²SCAN": 12.0, "PBEsol": 12.9, "RPBE": 12.2, "spread": 0.9}}, "in_r²SCAN": {"with_no_vacancy": {"distance_from_the_site_Å": 0.6, "neighbours": {"Al": {"count": 1, "shortest_Å": 2.85, "mean_Å": 2.85}, "N": {"count": 2, "shortest_Å": 2.01, "mean_Å": 2.03}, "Ta": {"count": 7, "shortest_Å": 2.6, "mean_Å": 2.93}}, "charge_e": 0.42, "volume_Å³": 12.5, "moment_μB": 0.0}, "at_the_start": {"neighbours": {"N": {"count": 2, "shortest_Å": 2.03, "mean_Å": 2.1}, "Ta": {"count": 6, "shortest_Å": 2.71, "mean_Å": 2.9}}, "charge_e": 0.48, "volume_Å³": 12.8, "moment_μB": 0.0, "atoms_near": "N -1.60 -1.19 0.42; N -0.47 2.00 0.72; N 0.50 0.96 -2.25; N 0.17 -1.83 -1.92; Ta 2.08 -0.61 1.62; Ta 1.26 1.79 1.76; Ta 2.36 0.89 -1.37; Ta -2.33 1.78 0.17; Al -0.97 -1.76 2.21; Ta -0.71 -2.90 -0.43; Ta 2.19 -1.86 -0.96; N 3.46 -0.34 0.11; Ta -0.14 -0.70 -3.49; N 2.62 2.45 0.10"}, "at_the_top": {"neighbours": {"N": {"count": 2, "shortest_Å": 1.99, "mean_Å": 2.02}, "Ta": {"count": 6, "shortest_Å": 2.79, "mean_Å": 2.96}}, "charge_e": 0.61, "volume_Å³": 13.6, "moment_μB": 0.0, "atoms_near": "N -0.54 1.45 1.26; N 1.11 -0.14 -1.72; N -1.77 -1.72 1.04; Ta -2.44 1.15 0.71; N -0.20 -2.43 -1.40; Ta 1.18 1.27 2.27; Ta 1.77 -2.15 -0.76; Ta 2.87 0.42 -0.72; Ta 1.96 -1.13 2.05; Ta -0.23 -1.21 -2.97; N 2.62 2.05 0.70; Ta -1.98 1.12 -2.56; Ta -0.94 -3.37 0.17"}, "moving_most_across_the_top": "the guest", "at_the_end": {"neighbours": {"Al": {"count": 2, "shortest_Å": 2.71, "mean_Å": 2.76}, "N": {"count": 2, "shortest_Å": 1.98, "mean_Å": 2.06}, "Ta": {"count": 6, "shortest_Å": 2.68, "mean_Å": 3.0}}, "charge_e": 0.18, "volume_Å³": 14.7, "moment_μB": 0.0}, "jump_Å": 2.33, "neighbours_left_behind": 4, "other_atoms_that_moved_over_1_Å": [], "band": [[0.0, 0.0], [0.1, 0.23], [0.8], [1.8, 0.0], [2.7, -0.15], [2.7, 0.07], [2.7, 0.08], [2.6, -0.06], [2.4, -0.12], [2.4, -0.01], [2.3, -0.03]], "band's_warnings": ["neb_end_point"], "moved_with_spin": false, "rise_in_the_cell's_pressure_from_start_to_top_GPa": 0.29, "estimated_change_at_a_relaxed_volume_eV": {"barrier": 0.02}}}], "run_times": ["r²SCAN relaxations and elastic bands in our DFT code, for a hop into a vacancy, 4 runs (111 atoms): 35 to 70 s each on one H200.", "searches for lower electronic states, and single points in r²SCAN, PBEsol and RPBE, in our DFT code, 7 runs (111 to 112 atoms): 40 to 117 s each on one H200.", "a search for paths on the learned potential PET-MAD-S 1.6, 4 runs (111 atoms): 393 to 573 s each on 4 vCPUs (AMD EPYC).", "r²SCAN relaxations and elastic bands in our DFT code, for a hop into a vacancy, 4 runs (111 atoms): 24 to 88 s each on one H100.", "searches for lower electronic states, and single points in r²SCAN, PBEsol and RPBE, in our DFT code, 8 runs (111 to 112 atoms): 41 to 119 s each on one H100.", "r²SCAN relaxations in our DFT code, of a guest on the host's site, 4 runs (112 atoms): 232 to 482 s each on 8 vCPUs (AMD EPYC 9755).", "r²SCAN relaxation of an element's crystal in our DFT code, 2 runs (1 to 2 atoms): 9 to 11 s each on 8 vCPUs (AMD EPYC).", "PBEsol relaxation of an element's crystal in our DFT code, 2 runs (1 to 2 atoms): 6 to 8 s each on 8 vCPUs (AMD EPYC).", "RPBE relaxation of an element's crystal in our DFT code, 2 runs (1 to 2 atoms): 7 to 9 s each on 8 vCPUs (AMD EPYC)."]}